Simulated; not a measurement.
{"formula": "YCo2GeC", "space_group": "Cmcm", "property": "magnetic ground state among collinear orders", "method": {"name": "r²SCAN", "program": "dft", "known_error": "On metals of V to Ni other than oxides and halides in our tests, it told rightly whether a magnet has a net moment or is an antiferromagnet in 82 of 96, made strong magnets' net moments 14% too large on average, and gave moments to 13 of 22 that have no magnetic order. Its competing phases and elements may have used any of our builds. Put on one zero, their energies agreed within 0.13 meV per atom in nine of ten, but about one magnetic run in fifty ended in another state."}, "notes": ["The moments are spins alone, and a site's is that within a sphere whose radius is about 0.4 of its atom's shortest bond.", "Plain r²SCAN's moments in the antiferromagnetic metals that we tested were about right where the measured ones are large, but 1 to 2 μB too high where those are about 2 μB or less. Plain r²SCAN also gives moments, small or large, to many metals that have no magnetic order."], "caution": "Some of these results are doubtful; see the notes after them.", "structure": {"cell": {"a": 3.754, "b": 10.574, "c": 6.797}, "sites": [["Y", "4c", 0, 0.4492, 0.25], ["Co", "8f", 0, 0.1603, 0.0564], ["Ge", "4c", 0, 0.729, 0.25], ["C", "4a", 0, 0, 0]], "relaxed_in": "r²SCAN", "starting_structure": "a calculated one from the Alexandria database"}, "values": {"magnetic_order": "antiferromagnetic", "kind_of_order_is_decided_in_this_method": true, "net_moment_μB_per_formula_unit": 0.0, "site_moments_μB": {"Co": [0.5, -0.5]}, "list_of_orders": [{"order": "the ground state's order (spins opposed in all of the Co–Co pairs at 2.63 Å and none at 2.77 Å)", "energy_meV_per_magnetic_atom": -4.3}, {"order": "spins opposed in none of the Co–Co pairs at 2.63 Å and half at 2.77 Å (0.3 μB on Co)", "energy_meV_per_magnetic_atom": -0.8}, {"order": "no moments", "energy_meV_per_magnetic_atom": 0}]}, "ground_state": {"method": "r²SCAN", "program": "dft", "energy_above_hull_meV_per_atom": 0}, "notes_on_the_results": {"notes": ["By their coarse meshes of k-points, the list's energies can be several meV off.", "Spins are opposed in all of the Co–Co pairs at 2.63 Å and in none at 2.78 Å. DFT often gives a metal weak moments that the real one lacks, so this one's may not be real.", "This is the lowest state found from 15 collinear starts. The list's distances and energies, per Co, are from rougher runs with fewer k-points, on the structure relaxed from parallel spins. With the two compared states relaxed and with the full k-points, this state lies 4.4 meV per Co below the state without moments."]}}